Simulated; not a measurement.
{"series": "Guests put into the same voids of amorphous Cu₅₀Ta₅₀, in which only the guest changes", "guest": "La", "host": "amorphous Cu₅₀Ta₅₀", "what": "One extra La atom, put in turn into each cell's roomiest void and the roomiest that lies 4.5 Å or more from that, and the lowest way that was found out of the place in which it comes to rest. That can be the site of a host atom, which it has pushed away. These are single hops, often uphill or with neighbours moving too, and not a path across the film.", "method": "Plane-wave PAW DFT in our DFT code, in neutral cells at the host's own lattice, with a Gaussian smearing of 0.1 eV and no vibrational terms. r²SCAN relaxed the atoms to about 0.025 eV/Å, and ran climbing-image elastic bands to 0.06, at the one k-point (¼, ¼, ¼) and without the program's default test that a top has only one unstable direction. Its energies are single points with a search for lower electronic states, on a shifted 2×2×2 mesh, with a smooth cutoff centred on 510 eV, and are extrapolated to no smearing. PBEsol and RPBE have the same structures, scaled to the host's volume in that functional, with no relaxation or search of their own, so a very low barrier can come out negative. They start from r²SCAN's state, or for a foreign guest from V to Ni afresh, with a moment on it.", "search": "The learned potential PET-MAD-S 1.6 let the guest fall, up to six times, to any lower state that it found within 2 Å or behind a barrier under 0.3 eV. It then pulled it in up to 16 directions until it rested in a well 2 Å or more away, and relaxed up to six of those paths. r²SCAN ran up to four of the lowest. From r²SCAN's start, another learned potential then made bands to up to 32 points around the guest, and r²SCAN ran up to three of the lowest. Where r²SCAN met a lower start, both searches proposed again from there, for up to six rounds in all. r²SCAN's lowest band from the last start that moves the guest 1.8 Å or more is given, with any that ends in a well preferred.", "definitions": "The solution energy is the cell's with the guest, less the host's and that of an atom of the guest's element. Where the host relaxed to a lower state once the guest was taken out, that state is the reference (host_settled_by_eV). The barrier is the path's top over its start, and the top over the element is the sum of those two. Any settling of the glass along the path counts in its top and end. An element's reference is its crystal, relaxed in each functional: double hexagonal close-packed La. A rate is (kT/h) exp(−barrier/kT), with that prefactor assumed, for a guest that is already at the start. It ignores the hop back, and so is no rate of diffusion. Neighbours lie within 0.45 Å of the sum of the two covalent radii. Charges and volumes are Bader's, and are null where the program warned of unstable basins at or beside the guest, and for Be, whose charges proved erratic. Moments are Hirshfeld's, and in a host that is otherwise no magnet a small one on the cell alone may be an artefact. atoms_near lists those within 3.6 Å of the guest, by their x, y and z from it in Å. band is at the one k-point, and gives each image's distance of the guest from its start in Å, and its energy in eV. Of the other bands, an unfinished one was usually stopped as too high, so its top is no saddle, and one to no well ends under 0.05 eV below its top. band's_warnings are the program's own codes. estimated_change_at_a_relaxed_volume_eV comes from the pressures and the bulk modulus, and isn't included in any value.", "lab_check": "This missed its check. In 16 scored cases in glasses of metals alone, the main method's mean barrier was on average 48% from the measured activation energy of diffusion (Hahn et al., 1987; Dörner and Mehrer, 1991; Sharma et al., 1994; Faupel et al., 2003; Rigoni et al., 2024), and too low in all, where our mark was 20%. So these single hops' barriers and rates shouldn't be taken for those of long-range diffusion. Changes between guests in one glass were off by a mean of 0.18 eV, or 65% of their measured size, and 8 of the 8 over 0.3 eV had the right sign. Ag's mean barrier in CuZr was 32% over a doubtful measurement that we had set aside beforehand. No solution energy was checked.", "known_errors": "Sites differ, so in nitrides and carbides a case's mean solution energy has a standard error of about 0.24 eV (34% of its typical size), and its mean barrier one of 0.23 eV (18%). In other hosts those are 0.16 eV (26%) and 0.18 eV (16%). A missed path leaves a barrier too high, and a missed site leaves a solution energy too high and usually its barrier too low. A settling of the glass that no run exposed counts as binding, and leaves a solution energy too low. The later rounds of the search lowered the first round's top by over 0.1 eV in 161 of 791 voids. In 5% of hops the motion across the top is chiefly the host's, so the barrier of the guest's own step may differ. In 15 cases, a search twice as hard from another seed moved 90 solution energies by a mean of 0.24 eV (31% of their mean size): 22 down and 14 up by over 0.1 eV, and at worst by 2.0. It moved 88 barriers by a mean of 0.29 eV (22% of their mean size): 22 down and 24 up by over 0.1 eV, and at worst by 2.5. It moved those 15 cases' mean barriers by a mean of 0.16 eV (12% of their mean size). Going from the one k-point to the mesh moved 1309 barriers of voids and vacancies by a mean of 0.05 eV (5% of their mean size), and a 3×3×3 mesh then moved 16 voids' barriers by a mean of 0.02 eV (1% of their mean size). VASP's r²SCAN, on the same structures, differed from 23 barriers by a mean of 0.005 eV (0.5% of their mean size). The test of a top's order left 13 voids' barriers unchanged, 12 of them in metallic glasses. Three more, in trial cells of nitrides, gave no comparison, as the repeat found a lower start. No larger cell was tried.", "the_host": {"cells": "3 periodic cells with no surface, chosen from four or five for a low energy and no strong Bragg peak, though so small a cell can be partly ordered or demixed. Learned potentials quenched them from the melt (NEP89, under 1 GPa, at about 2 K/ps; PET-MAD-S 1.6 at about 50 K/ps). The learned PET-MAD-S 1.6 annealed each briefly and kept whichever of 550 or more local disturbances, swaps of unlike atoms among them, lowered it, and r²SCAN relaxed it to about zero stress. Such a glass can still settle further, and a deposited film can be more porous, less pure or crystalline.", "atoms_in_a_cell": {"Cu": 50, "Ta": 50}, "in_r²SCAN_without_spin": {"density_g_cm3": 13.54, "one_cell's_rough_bulk_modulus_GPa": 190, "states_at_the_Fermi_level_per_eV_and_atom": 0.66}}, "over_the_voids": {"solution_energy_eV": {"count": 6, "mean": {"r²SCAN": 1.81, "PBEsol": 1.69, "RPBE": 1.65}, "r²SCAN's_range": [0.77, 3.2], "r²SCAN's_standard_error": 0.38, "methods'_agreement_beyond_0.05_eV": {"on_each_member's_sign": {"agree": 6, "disagree": 0}, "on_each_pair's_order": {"agree": 15, "disagree": 0}}}, "barrier_eV": {"count": 6, "mean": {"r²SCAN": 1.28, "PBEsol": 1.33, "RPBE": 1.13}, "r²SCAN's_range": [0.51, 2.2], "r²SCAN's_standard_error": 0.28, "methods'_agreement_beyond_0.05_eV": {"on_each_member's_sign": {"agree": 6, "disagree": 0}, "on_each_pair's_order": {"agree": 14, "disagree": 0, "too_close_to_tell": 1}}}, "top_over_the_element_eV": {"count": 6, "mean": {"r²SCAN": 3.09, "PBEsol": 3.01, "RPBE": 2.79}, "r²SCAN's_range": [4.63], "r²SCAN's_standard_error": 0.36, "methods'_agreement_beyond_0.05_eV": {"on_each_member's_sign": {"agree": 6, "disagree": 0}, "on_each_pair's_order": {"agree": 13, "disagree": 1, "too_close_to_tell": 1}}}}, "voids": [{"cell": 1, "took_the_site_of_a_host_atom": "Ta", "doubts": ["Some of these results are doubtful; see the notes after them."], "solution_energy_eV": {"r²SCAN": 1.23, "PBEsol": 1.11, "RPBE": 0.91}, "barrier_eV": {"r²SCAN": 2.2, "PBEsol": 2.3, "RPBE": 1.93}, "top_over_the_element_eV": {"r²SCAN": 3.42, "PBEsol": 3.42, "RPBE": 2.84}, "end_over_start_eV": {"r²SCAN": 1.1, "RPBE": 0.98}, "log10_of_the_hop's_rate_per_s": {"100 °C": {"r²SCAN": -16.8, "PBEsol": -18.2, "RPBE": -13.2, "spread": 5.0}, "400 °C": {"r²SCAN": -3.3, "PBEsol": -4.1, "RPBE": -1.3, "spread": 2.8}}, "in_r²SCAN": {"start's_distance_from_the_void_Å": 3.2, "at_the_start": {"neighbours": {"Cu": {"count": 12, "shortest_Å": 2.65, "mean_Å": 3.02}, "Ta": {"count": 6, "shortest_Å": 2.93, "mean_Å": 3.42}}, "charge_e": 1.11, "volume_Å³": 18.9, "moment_μB": 0.0}, "host_atoms_displaced_over_1_Å_at_the_start": {"Cu": 3, "Ta": 2}, "rise_in_the_cell's_pressure_on_insertion_GPa": 4.24, "estimated_change_at_a_relaxed_volume_eV": {"solution_energy": -0.44, "barrier": -0.29}, "at_the_top": {"neighbours": {"Cu": {"count": 12, "shortest_Å": 2.65, "mean_Å": 2.9}, "Ta": {"count": 6, "shortest_Å": 3.18, "mean_Å": 3.83}}, "charge_e": 1.25, "volume_Å³": 18.9, "moment_μB": 0.0}, "moving_most_across_the_top": "Ta, 3.9 Å from the guest", "at_the_end": {"neighbours": {"Cu": {"count": 13, "shortest_Å": 2.65, "mean_Å": 2.97}, "Ta": {"count": 5, "shortest_Å": 3.07, "mean_Å": 3.52}}, "charge_e": 1.15, "volume_Å³": 18.6, "moment_μB": 0.0}, "jump_Å": 2.14, "neighbours_left_behind": 7, "other_atoms_that_moved_over_1_Å": ["Cu 3.6", "Ta 2.8", "Cu 2.2", "Cu 1.5"], "band": [[0.0, 0.0], [0.2, 0.32], [0.6, 1.2], [1.0, 1.66], [1.4, 1.9], [1.6, 2.09], [1.7, 1.8], [1.9, 1.75], [2.0, 1.58], [2.1, 1.3], [2.1, 1.0]], "other_bands'_tops_eV": ["2.66 (unfinished)"], "moved_with_spin": false, "rise_in_the_cell's_pressure_from_start_to_top_GPa": 1.21}, "notes_on_the_results": {"doubts": ["The motion across the top is chiefly that of other atoms, so the barrier of the hopping atom's own step may differ."]}}, {"cell": 1, "took_the_site_of_a_host_atom": "Cu", "solution_energy_eV": {"r²SCAN": 3.2, "PBEsol": 3.0, "RPBE": 2.92}, "end_over_start_eV": {"PBEsol": 0.34, "RPBE": 0.12}, "log10_of_the_hop's_rate_per_s": {"100 °C": {"r²SCAN": -6.4, "PBEsol": -8.9, "RPBE": -4.4, "spread": 4.5}, "400 °C": {"r²SCAN": 2.4, "PBEsol": 1.0, "RPBE": 3.6, "spread": 2.6}}, "in_r²SCAN": {"start's_distance_from_the_void_Å": 1.8, "at_the_start": {"neighbours": {"Cu": {"count": 7, "shortest_Å": 2.61, "mean_Å": 3.0}, "Ta": {"count": 10, "shortest_Å": 2.71, "mean_Å": 3.39}}, "charge_e": 0.69, "volume_Å³": 19.8, "moment_μB": 0.0}, "host_atoms_displaced_over_1_Å_at_the_start": {"Cu": 1}, "rise_in_the_cell's_pressure_on_insertion_GPa": 4.2, "estimated_change_at_a_relaxed_volume_eV": {"solution_energy": -0.43, "barrier": -0.28}, "at_the_top": {"neighbours": {"Cu": {"count": 9, "shortest_Å": 2.54, "mean_Å": 2.81}, "Ta": {"count": 7, "shortest_Å": 2.94, "mean_Å": 3.59}}, "charge_e": 1.07, "volume_Å³": 19.0, "moment_μB": 0.0}, "moving_most_across_the_top": "Cu, 2.5 Å from the guest", "at_the_end": {"neighbours": {"Cu": {"count": 9, "shortest_Å": 2.63, "mean_Å": 3.09}, "Ta": {"count": 9, "shortest_Å": 2.94, "mean_Å": 3.44}}, "charge_e": 1.14, "volume_Å³": 19.6, "moment_μB": 0.0}, "jump_Å": 2.27, "neighbours_left_behind": 7, "other_atoms_that_moved_over_1_Å": ["Cu 3.3", "Cu 1.8", "Cu 1.6", "Cu 1.3", "Ta 1.1"], "band": [[0.0, 0.0], [0.4, 0.7], [1.0, 1.15], [1.4, 0.72], [1.5, 0.43], [1.5, 0.68], [1.7, 1.1], [2.0, 0.91], [2.2, 1.47], [2.4, 0.8], [2.3, 0.08]], "other_bands'_tops_eV": ["1.54"], "moved_with_spin": false, "rise_in_the_cell's_pressure_from_start_to_top_GPa": 1.21}}, {"cell": 2, "took_the_site_of_a_host_atom": "Cu", "solution_energy_eV": {"r²SCAN": 0.77, "PBEsol": 0.67, "RPBE": 0.71}, "barrier_eV": {"r²SCAN": 1.92, "PBEsol": 1.98, "RPBE": 1.91}, "top_over_the_element_eV": {"r²SCAN": 2.69, "PBEsol": 2.65, "RPBE": 2.62}, "end_over_start_eV": {"r²SCAN": 0.38, "PBEsol": 0.37, "RPBE": 0.25}, "log10_of_the_hop's_rate_per_s": {"100 °C": {"r²SCAN": -13.1, "PBEsol": -13.9, "RPBE": -13.0, "spread": 0.9}, "400 °C": {"r²SCAN": -1.2, "PBEsol": -1.7, "RPBE": -1.2, "spread": 0.5}}, "in_r²SCAN": {"start's_distance_from_the_void_Å": 2.3, "at_the_start": {"neighbours": {"Cu": {"count": 15, "shortest_Å": 2.75, "mean_Å": 3.05}, "Ta": {"count": 2, "shortest_Å": 2.77, "mean_Å": 3.02}}, "charge_e": 1.13, "volume_Å³": 19.0, "moment_μB": 0.0}, "host_atoms_displaced_over_1_Å_at_the_start": {"Cu": 3}, "rise_in_the_cell's_pressure_on_insertion_GPa": 3.83, "estimated_change_at_a_relaxed_volume_eV": {"solution_energy": -0.36, "barrier": -0.13}, "at_the_top": {"neighbours": {"Cu": {"count": 13, "shortest_Å": 2.68, "mean_Å": 3.08}, "Ta": {"count": 5, "shortest_Å": 2.83, "mean_Å": 3.49}}, "charge_e": 1.14, "volume_Å³": 19.5, "moment_μB": 0.0}, "moving_most_across_the_top": "Cu, 2.7 Å from the guest", "at_the_end": {"neighbours": {"Cu": {"count": 11, "shortest_Å": 2.68, "mean_Å": 3.04}, "Ta": {"count": 7, "shortest_Å": 3.03, "mean_Å": 3.54}}, "volume_Å³": 19.4, "moment_μB": 0.0}, "jump_Å": 2.25, "neighbours_left_behind": 7, "other_atoms_that_moved_over_1_Å": ["Cu 3.3", "Cu 2.7", "Cu 1.7", "Cu 1.6", "Cu 1.1"], "band": [[0.0, 0.0], [0.3, 0.97], [0.6, 0.93], [0.8, 1.24], [1.4, 0.62], [1.9, 0.75], [2.2, 1.69], [2.2], [2.0, 0.99], [2.1, 0.55], [2.2, 0.32]], "other_bands'_tops_eV": ["1.91 (unfinished)", "2.16 (unfinished)"], "proposed_paths_that_gave_no_band": 1, "moved_with_spin": false, "rise_in_the_cell's_pressure_from_start_to_top_GPa": 0.63}}, {"cell": 2, "took_the_site_of_a_host_atom": "Cu", "solution_energy_eV": {"r²SCAN": 2.72, "PBEsol": 2.59, "RPBE": 2.64}, "barrier_eV": {"r²SCAN": 0.51, "PBEsol": 0.47, "RPBE": 0.41}, "top_over_the_element_eV": {"r²SCAN": 3.23, "PBEsol": 3.06, "RPBE": 3.05}, "end_over_start_eV": {"r²SCAN": 0.05, "PBEsol": 0.02, "RPBE": -0.12}, "log10_of_the_hop's_rate_per_s": {"100 °C": {"r²SCAN": 5.9, "PBEsol": 6.6, "RPBE": 7.4, "spread": 1.5}, "400 °C": {"r²SCAN": 9.3, "PBEsol": 9.6, "RPBE": 10.1, "spread": 0.8}}, "in_r²SCAN": {"start's_distance_from_the_void_Å": 2.4, "at_the_start": {"neighbours": {"Cu": {"count": 9, "shortest_Å": 2.69, "mean_Å": 3.08}, "Ta": {"count": 7, "shortest_Å": 2.89, "mean_Å": 3.31}}, "charge_e": 0.88, "volume_Å³": 20.1, "moment_μB": 0.0}, "host_atoms_displaced_over_1_Å_at_the_start": {"Cu": 3}, "rise_in_the_cell's_pressure_on_insertion_GPa": 4.08, "estimated_change_at_a_relaxed_volume_eV": {"solution_energy": -0.41, "barrier": 0.0}, "at_the_top": {"neighbours": {"Cu": {"count": 8, "shortest_Å": 2.56, "mean_Å": 2.89}, "Ta": {"count": 6, "shortest_Å": 2.96, "mean_Å": 3.19}}, "charge_e": 0.85, "volume_Å³": 19.4, "moment_μB": 0.0, "atoms_near": "Cu -0.80 1.54 1.89; Cu -2.17 -1.27 -0.62; Cu 2.07 -1.46 0.80; Cu -0.70 1.09 -2.49; Ta 1.41 -0.95 -2.42; Ta 2.32 1.49 1.07; Cu 0.37 -2.84 -0.79; Cu 0.86 0.04 2.85; Ta -2.48 1.79 -0.41; Cu -0.98 -1.58 -2.65; Ta -1.00 -2.67 1.65; Cu -0.20 3.28 0.37; Ta 1.58 2.62 -1.46; Ta -2.71 -0.11 2.15"}, "moving_most_across_the_top": "Ta, 3.0 Å from the guest", "at_the_end": {"neighbours": {"Cu": {"count": 9, "shortest_Å": 2.65, "mean_Å": 3.02}, "Ta": {"count": 8, "shortest_Å": 2.86, "mean_Å": 3.39}}, "charge_e": 0.95, "volume_Å³": 19.3, "moment_μB": 0.0}, "jump_Å": 1.89, "neighbours_left_behind": 6, "other_atoms_that_moved_over_1_Å": ["Cu 2.4", "Cu 2.4", "Ta 2.0", "Cu 1.0"], "band": [[0.0, 0.0], [0.2, 0.06], [0.4, 0.3], [0.5, 0.34], [0.7, 0.21], [0.9, 0.21], [1.1, 0.41], [1.3, 0.6], [1.5, 0.45], [1.8, 0.2], [1.9, 0.11]], "other_bands'_tops_eV": ["0.85", "1.05 (unfinished)"], "moved_with_spin": false, "rise_in_the_cell's_pressure_from_start_to_top_GPa": 0.02}}, {"cell": 3, "solution_energy_eV": {"r²SCAN": 1.35, "PBEsol": 1.23, "RPBE": 1.28}, "barrier_eV": {"r²SCAN": 1.0, "PBEsol": 0.98, "RPBE": 0.74}, "top_over_the_element_eV": {"r²SCAN": 2.34, "PBEsol": 2.21, "RPBE": 2.02}, "end_over_start_eV": {"r²SCAN": 0.12, "PBEsol": 0.19, "RPBE": 0.01}, "log10_of_the_hop's_rate_per_s": {"100 °C": {"r²SCAN": -0.5, "PBEsol": -0.4, "RPBE": 2.9, "spread": 3.4}, "400 °C": {"r²SCAN": 5.7, "PBEsol": 5.8, "RPBE": 7.6, "spread": 1.9}}, "in_r²SCAN": {"start's_distance_from_the_void_Å": 2.3, "at_the_start": {"neighbours": {"Cu": {"count": 8, "shortest_Å": 2.66, "mean_Å": 3.0}, "Ta": {"count": 12, "shortest_Å": 2.74, "mean_Å": 3.66}}, "charge_e": 1.19, "volume_Å³": 19.9, "moment_μB": 0.0}, "host_atoms_displaced_over_1_Å_at_the_start": {"Cu": 4, "Ta": 1}, "rise_in_the_cell's_pressure_on_insertion_GPa": 4.18, "estimated_change_at_a_relaxed_volume_eV": {"solution_energy": -0.42, "barrier": -0.05}, "at_the_top": {"neighbours": {"Cu": {"count": 7, "shortest_Å": 2.53, "mean_Å": 2.87}, "Ta": {"count": 10, "shortest_Å": 2.92, "mean_Å": 3.5}}, "charge_e": 0.94, "volume_Å³": 19.4, "moment_μB": 0.0}, "moving_most_across_the_top": "Cu, 2.8 Å from the guest", "at_the_end": {"neighbours": {"Cu": {"count": 9, "shortest_Å": 2.71, "mean_Å": 3.1}, "Ta": {"count": 6, "shortest_Å": 2.84, "mean_Å": 3.15}}, "charge_e": 0.96, "volume_Å³": 20.2, "moment_μB": 0.0}, "jump_Å": 2.29, "neighbours_left_behind": 10, "other_atoms_that_moved_over_1_Å": ["Ta 2.5", "Cu 2.5", "Cu 2.3", "Cu 2.2", "Cu 2.1", "Cu 2.0", "Cu 1.4", "Cu 1.3", "Cu 1.2", "Cu 1.2", "Cu 1.2", "Ta 1.1", "Ta 1.1"], "band": [[0.0, 0.0], [0.0, 0.38], [0.8, 0.8], [1.0, 0.91], [1.4], [1.7, 0.58], [2.3, 0.24]], "other_bands'_tops_eV": ["1.72"], "moved_with_spin": false, "rise_in_the_cell's_pressure_from_start_to_top_GPa": 0.26}}, {"cell": 3, "took_the_site_of_a_host_atom": "Cu", "solution_energy_eV": {"PBEsol": 1.51, "RPBE": 1.46}, "barrier_eV": {"PBEsol": 0.61, "RPBE": 0.52}, "top_over_the_element_eV": {"PBEsol": 2.12, "RPBE": 1.98}, "end_over_start_eV": {"PBEsol": -0.82, "RPBE": -0.66}, "log10_of_the_hop's_rate_per_s": {"100 °C": {"r²SCAN": 4.3, "PBEsol": 4.7, "RPBE": 5.9, "spread": 1.6}, "400 °C": {"r²SCAN": 8.4, "PBEsol": 8.6, "RPBE": 9.2, "spread": 0.8}}, "in_r²SCAN": {"start's_distance_from_the_void_Å": 1.9, "at_the_start": {"neighbours": {"Cu": {"count": 9, "shortest_Å": 2.78, "mean_Å": 3.12}, "Ta": {"count": 10, "shortest_Å": 2.8, "mean_Å": 3.43}}, "charge_e": 0.91, "volume_Å³": 19.6, "moment_μB": 0.0, "atoms_near": "Cu 2.67 -0.76 -0.18; Ta 0.53 -0.48 2.71; Ta -0.19 2.48 -1.40; Cu 1.49 -0.20 -2.43; Cu 1.24 -2.46 0.78; Cu -0.69 -1.48 -2.39; Ta -2.47 0.56 -1.63; Cu 1.57 2.56 0.59; Cu -0.49 -3.04 -0.65; Ta -1.64 -2.23 1.65; Cu 2.69 0.88 1.70; Ta -0.32 2.38 2.34; Ta -2.38 2.32 0.61; Cu -3.51 -0.18 0.60"}, "host_atoms_displaced_over_1_Å_at_the_start": {"Cu": 7}, "rise_in_the_cell's_pressure_on_insertion_GPa": 4.05, "estimated_change_at_a_relaxed_volume_eV": {"solution_energy": -0.4, "barrier": -0.03}, "at_the_top": {"neighbours": {"Cu": {"count": 8, "shortest_Å": 2.74, "mean_Å": 2.95}, "Ta": {"count": 10, "shortest_Å": 2.79, "mean_Å": 3.46}}, "charge_e": 0.99, "volume_Å³": 19.2, "moment_μB": 0.0}, "moving_most_across_the_top": "Cu, 2.9 Å from the guest", "at_the_end": {"neighbours": {"Cu": {"count": 12, "shortest_Å": 2.69, "mean_Å": 3.09}, "Ta": {"count": 6, "shortest_Å": 3.06, "mean_Å": 3.38}}, "charge_e": 1.15, "volume_Å³": 19.4, "moment_μB": 0.0}, "jump_Å": 2.95, "neighbours_left_behind": 8, "other_atoms_that_moved_over_1_Å": ["Cu 3.1", "Cu 2.8", "Cu 1.8", "Cu 1.8", "Cu 1.5", "Cu 1.5", "Cu 1.3", "Ta 1.1"], "band": [[0.0, 0.0], [0.1, 0.23], [0.6, 0.63], [1.0, 0.58], [1.2, 0.59], [1.3, 0.58], [1.4, 0.57], [1.8, 0.58], [2.3, 0.14], [2.6, -0.38], [3.0, -0.78]], "other_bands'_tops_eV": ["1.19"], "proposed_paths_that_gave_no_band": 1, "moved_with_spin": false, "rise_in_the_cell's_pressure_from_start_to_top_GPa": 0.16}}], "run_times": ["a search for paths on the learned potential PET-MAD-S 1.6 (101 atoms): 2,736 s on 16 vCPUs (Intel Xeon).", "r²SCAN relaxations and elastic bands in our DFT code, for a guest in a void, 6 runs (101 atoms): 60 to 163 s each on one H100.", "searches for saddles and their ends with a learned potential, and not DFT, 6 runs (101 atoms): 2 to 5 s each on one shared H100.", "searches for lower electronic states, and single points in r²SCAN, PBEsol and RPBE, in our DFT code, 7 runs (100 to 101 atoms): 58 to 172 s each on one H100.", "r²SCAN relaxation of an element's crystal in our DFT code (4 atoms): 338 s on 8 vCPUs (AMD EPYC).", "PBEsol relaxation of an element's crystal in our DFT code (4 atoms): 19 s on 8 vCPUs (AMD EPYC).", "RPBE relaxation of an element's crystal in our DFT code (4 atoms): 20 s on 8 vCPUs (AMD EPYC).", "searches for lower electronic states, and single points in r²SCAN, PBEsol and RPBE, in our DFT code, 2 runs (100 atoms): 49 to 52 s each on one H200."]}